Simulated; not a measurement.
{"formula": "AuGeAs", "space_group": "C2", "property": "point defect", "of": {"defect": "interstitial H"}, "method": {"name": "r²SCAN supercell at one k-point, searched from several starting structures in PBEsol, corrected for its size, and set against HSE06's band edges", "program": "VASP 6.6.1, with our DFT code for the band edges and the permittivity, and pydefect 0.10.1 for the correction", "known_error": "Hydrogen's levels were 0.07 eV from measured ones on average in eight semiconductors; formation energies were 0.5 eV off for Schottky and Frenkel pairs, nearly all in halides, and a like calculation of neutral oxygen vacancies was 0.8 eV off."}, "notes": ["Charges from +3 to −1 were calculated, in a supercell of 48 atoms whose images lie 9.8 Å apart. There, at one mean-value k-point, away from Γ, VASP relaxed 17 defect structures with PBEsol, and then, with r²SCAN, the best at each charge that the defect held. A relaxation stops, often at its first step in the second functional, once it is predicted to gain under 4 meV more in the first or 8 meV in the second, and that gain is counted. One that runs out of steps may have up to 50 meV left. The size correction (after Kumagai and Oba) uses a static permittivity of 16 to 35 by axis.", "H₂ is taken as no richer than at 1000 K and 1 bar, and all else is at 0 K.", "Only its likeliest places were calculated, so a lower one may have been missed. Only the nearest neighbours are listed, so longer bonds may be left out."], "caution": "The crystal's structure or ground state is in some doubt; see the notes after the results.", "values": {"host_band_gap_eV": 0.45, "stable_charges": [1, 0], "transition_levels": [{"charges": "+1/0", "above_valence_band_eV": 0.45, "below_conduction_band_eV": 0.0, "kind": "shallow donor"}], "formation_energy_with_fermi_level_at_valence_band_top_eV": {"+1": 1.28, "0": 1.73, "-1": 2.83}, "formation_energy_with_fermi_level_in_mid_gap_eV": 1.51, "growth_for_these_energies": {"favours_the_defect": "most", "chemical_potentials_from_elements_at_0_K_eV": {"H": -0.71}, "in_equilibrium_with": ["H₂ gas at 1000 K and 1 bar"]}}, "structure": {"cell": {"a": 7.51, "b": 6.267, "c": 6.338, "beta": 118.85}, "sites": [["Au", "4c", 0.2486, 0, 0.2468], ["Ge", "4c", 0.1858, 0.3693, 0.0791], ["As", "4c", 0.1853, 0.1255, 0.5851]], "relaxed_in": "r²SCAN", "starting_structure": "a calculated one from the Materials Project"}, "ground_state": {"method": "r²SCAN", "program": "our DFT code", "energy_above_hull_meV_per_atom": 36, "magnetic_order": "none"}, "notes_on_the_results": {"notes": ["Aligned by the mean electrostatic potential, HSE06's valence-band top lies 0.10 eV below r²SCAN's, and its conduction-band bottom 0.10 eV above r²SCAN's, whose gap is 0.26 eV with the supercell's settings. These values leave out spin–orbit coupling, which hardly changes the ground state's gap. Unless it is said below, a deep level stays put while those edges move, so its depth changes by that edge's shift.", "The level (+1/0) is shallow: no deeper state of its electron was found by a search that began in PBEsol, and a hydrogen-like model with a calculated band mass of 0.16 free-electron masses binds it by under 0.01 eV. No negative state was found to be stable in the gap (though the crossing (+1/−1) lies only 0.32 eV inside the conduction band).", "At a charge of +1, it has 2 Ge at 1.69 Å.", "At a charge of −1 it or the atoms near it can rearrange, but the best such structure that was found misses being stable by 0.65 eV where it comes nearest: it has 2 Au at 1.85 Å.", "The remaining notes are on the crystal's structure and ground state.", "The crystal lies 36 meV per atom above another structure of this formula, one from our own calculations in space group Cc.", "In r²SCAN, a gap as narrow as this crystal's is often half the real one, or less."]}, "run_times": {"this_property": ["Our DFT code, r²SCAN single point (6 atoms, 75 k-points): 8 s on 4 vCPUs (AMD EPYC).", "Our DFT code, HSE06 single point with band energies, 4 runs (6 atoms, 147 k-points): from 3.0 min (bands at 9 k-points) to 5.5 min (bands at 17 k-points) on 16 vCPUs (AMD EPYC), summing to 18 min.", "Our DFT code, r²SCAN single point with band energies (6 atoms, 144 k-points, bands at 4 k-points): 12 s on 4 vCPUs (AMD EPYC).", "Our DFT code, r²SCAN DFPT Γ-point phonons, permittivity and Born charges with their ground state (6 atoms, 300 k-points, 1,690-point k-mesh for the density and further k-points of its own for the field's response): 3.8 min on 16 vCPUs (AMD EPYC).", "pydefect, finite-size charge corrections, 17 runs: 2 to 3 s each on 4 vCPUs (AMD EPYC), summing to 35 s.", "Its runs, timed or not, include those on the perfect crystal, and any on an element, but not those behind its hull of competing phases."]}}